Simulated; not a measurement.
{"formula": "Sr2Rh3PdSb4", "space_group": "P-4m2", "property": "electric field gradients and quadrupole couplings", "method": {"name": "r²SCAN", "program": "our DFT code", "known_error": "In our tests on 74 crystals, 83 quadrupole couplings of various elements lay typically 10% from the measured ones, and within 25% four times in five, though small ones can be far off."}, "notes": ["The gradients are for atoms at rest. Vzz is the tensor's principal value of largest size. A coupling is the size of eQVzz/h, for the isotope's tabulated quadrupole moment Q (Stone, IAEA, INDC(NDS)-0833, 2021). A site's number counts its element's sites in the structure's order.", "Spin–orbit coupling is left out, which can move the gradients at and beside Sb. In our tests it moved some heavy elements' by next to nothing, and Bi's in Bi₂Se₃ by over half.", "The gradient at Pd is what is left of large parts that cancel. In our repeats of gradients over 0.3 × 10²¹ V/m² that passed our other checks, our DFT code's and VASP's sizes differed by over a quarter at 3 of 36 sites of Pd and 12 of 55 of Pt."], "caution": "Some of these results are doubtful; see the notes after them.", "structure": {"cell": {"a": 4.644, "c": 10.397}, "sites": [["Sr", "2g", 0, 0.5, 0.248], ["Rh", "1a", 0, 0, 0], ["Rh", "2g", 0, 0.5, 0.6195], ["Pd", "1b", 0.5, 0.5, 0], ["Sb", "1c", 0.5, 0.5, 0.5], ["Sb", "1d", 0, 0, 0.5], ["Sb", "2g", 0, 0.5, 0.8721]], "relaxed_in": "r²SCAN", "starting_structure": "a calculated one from the Alexandria database"}, "values": {"sites": {"Sr": {"Vzz_1e21_V_per_m2": 0.85, "asymmetry": 0.86, "isotope": "87Sr", "quadrupole_coupling_size_MHz": 6.24, "highest_NQR_line_MHz": 0.974}, "Rh1": {"Vzz_1e21_V_per_m2": 0.5, "asymmetry": 0.0}, "Rh2": {"Vzz_1e21_V_per_m2": -3.42, "asymmetry": 0.01}, "Pd": {"Vzz_1e21_V_per_m2": 3.45, "asymmetry": 0.0, "isotope": "105Pd", "quadrupole_coupling_size_MHz": 55.1, "highest_NQR_line_MHz": 16.5}, "Sb1": {"Vzz_1e21_V_per_m2": -17.2, "asymmetry": 0.0, "Vzz_axis": "along c", "isotope": "121Sb", "quadrupole_coupling_size_MHz": 226, "highest_NQR_line_MHz": 67.8}, "Sb2": {"Vzz_1e21_V_per_m2": -17.7, "asymmetry": 0.0, "Vzz_axis": "along c", "isotope": "121Sb", "quadrupole_coupling_size_MHz": 233, "highest_NQR_line_MHz": 69.9}, "Sb3": {"Vzz_1e21_V_per_m2": 2.56, "asymmetry": 0.72, "Vzz_axis": "at right angles to c", "isotope": "121Sb", "quadrupole_coupling_size_MHz": 33.7, "highest_NQR_line_MHz": 9.33}}}, "ground_state": {"method": "r²SCAN", "program": "our DFT code", "energy_above_hull_meV_per_atom": 10, "magnetic_order": "none"}, "notes_on_the_results": {"notes": ["By Löwdin's projections, Sb1's p orbital along the axis of Vzz holds 1.26 electrons, and the two across it 1.04 each on average; Sb2's p orbital along the axis of Vzz holds 1.26 electrons, and the two across it 1.04 each on average; Sb3's p orbital along the axis of Vzz holds 1.17 electrons, and the two across it 1.14 each on average. These counts move charge from anions to cations, so they compare only between sites with like neighbours, and to about 0.03 electron. In our tests such counts followed large changes of a gradient, but not always those of about 10%.", "At Sr, Rh1, Rh2 and Pd, a coarser mesh of k-points may change the gradient by up to a quarter, or by 0.04 × 10²¹ V/m² where it is small.", "Where the asymmetry is near 1, Vzz's sign and axis say little."]}, "run_times": {"this_property": ["Our DFT code, r²SCAN single point with electric field gradients (10 atoms, 1,800 k-points): 30 s on 16 vCPUs (AMD EPYC).", "Our DFT code, r²SCAN single point with electric field gradients (10 atoms, 800 k-points): 61 s on 4 vCPUs (AMD EPYC).", "Our DFT code, r²SCAN single point (10 atoms, 384 k-points): 53 s on 4 vCPUs (AMD EPYC).", "Together these used 16 vCPU-minutes."]}}